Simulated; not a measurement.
{"formula": "Zn2Fe(PO4)2·4H2O", "space_group": "P2_1/c", "property": "electric field gradients and quadrupole couplings", "method": {"name": "r²SCAN+U (U = 2.5 eV on Fe)", "program": "dft", "known_error": "In our tests on 74 crystals, none a known magnet or with a U, 83 quadrupole couplings lay typically 10% from the measured ones, but small ones can be far off, and in four salts with nearly degenerate d orbitals Fe's Mössbauer splittings were mostly 1.6 to 3 times too large."}, "notes": ["The gradients are for atoms at rest. Vzz is the tensor's principal value of largest size. A coupling is the size of eQVzz/h, for the isotope's tabulated quadrupole moment Q (Stone, IAEA, INDC(NDS)-0833, 2021). A site's number counts its element's sites in the structure's order.", "The gradients are those of the magnetic state, whose order, uneven filling of the orbitals or slight distortion can give a site a gradient or an asymmetry that the structure's symmetry forbids. Where it makes a site's atoms differ, the largest is given. An NQR line leaves out the hyperfine field of that order, which would split it.", "Our tests had no ²H. Where water or a CH₃, NH₃ or NH₄ group turns, a measured coupling is an average, and can be far smaller.", "The remaining notes are on the crystal's structure and ground state.", "In our tests on oxides, the gap in r²SCAN with a U missed measured ones by 0.5 eV on average, and was about as often too wide as too narrow.", "r²SCAN+U can choose the wrong magnetic order, or give one to a crystal that really has none."], "caution": "Some of these results are doubtful; see the notes after them.", "structure": {"cell": {"a": 10.266, "b": 5.076, "c": 10.583, "beta": 120.8}, "sites": [["Zn", "4e", 0.5019, 0.1868, 0.1469], ["Fe", "2a", 0, 0, 0], ["H", "4e", 0.0481, 0.2077, 0.2986], ["H", "4e", 0.0593, 0.5444, 0.1632], ["H", "4e", 0.169, 0.6053, 0.9827], ["H", "4e", 0.2401, 0.6277, 0.468], ["P", "4e", 0.3105, 0.2077, 0.3106], ["O", "4e", 0.0164, 0.1872, 0.371], ["O", "4e", 0.1422, 0.2358, 0.1907], ["O", "4e", 0.185, 0.7104, 0.5107], ["O", "4e", 0.3378, 0.1328, 0.9459], ["O", "4e", 0.351, 0.5802, 0.8479], ["O", "4e", 0.4145, 0.1609, 0.759]], "relaxed_in": "r²SCAN+U (U = 2.5 eV on Fe)", "starting_structure": "a calculated one from the Materials Project"}, "values": {"sites": {"Zn": {"Vzz_1e21_V_per_m2": 2.86, "asymmetry": 0.44, "Vzz_axis": "at 86° to its shortest bond (to O)", "isotope": "67Zn", "quadrupole_coupling_size_MHz": 8.43, "highest_NQR_line_MHz": 2.44}, "Fe": {"Vzz_1e21_V_per_m2": 21.0, "asymmetry": 0.17}, "H1": {"Vzz_1e21_V_per_m2": 3.45, "asymmetry": 0.12, "isotope": "2H", "quadrupole_coupling_size_MHz": 0.239, "highest_NQR_line_MHz": 0.186}, "H2": {"Vzz_1e21_V_per_m2": 3.17, "asymmetry": 0.14, "isotope": "2H", "quadrupole_coupling_size_MHz": 0.219, "highest_NQR_line_MHz": 0.172}, "H3": {"Vzz_1e21_V_per_m2": 3.94, "asymmetry": 0.11, "isotope": "2H", "quadrupole_coupling_size_MHz": 0.272, "highest_NQR_line_MHz": 0.212}, "H4": {"Vzz_1e21_V_per_m2": 3.38, "asymmetry": 0.1, "isotope": "2H", "quadrupole_coupling_size_MHz": 0.234, "highest_NQR_line_MHz": 0.181}, "P": {"Vzz_1e21_V_per_m2": 2.22, "asymmetry": 0.39}, "O1": {"Vzz_1e21_V_per_m2": -13.2, "asymmetry": 0.75, "isotope": "17O", "quadrupole_coupling_size_MHz": 8.15, "highest_NQR_line_MHz": 2.25}, "O2": {"Vzz_1e21_V_per_m2": 8.54, "asymmetry": 0.25, "isotope": "17O", "quadrupole_coupling_size_MHz": 5.28, "highest_NQR_line_MHz": 1.57}, "O3": {"Vzz_1e21_V_per_m2": -13.9, "asymmetry": 0.76, "isotope": "17O", "quadrupole_coupling_size_MHz": 8.57, "highest_NQR_line_MHz": 2.36}, "O4": {"Vzz_1e21_V_per_m2": 9.41, "asymmetry": 0.42, "isotope": "17O", "quadrupole_coupling_size_MHz": 5.82, "highest_NQR_line_MHz": 1.69}, "O5": {"Vzz_1e21_V_per_m2": 9.83, "asymmetry": 0.4, "isotope": "17O", "quadrupole_coupling_size_MHz": 6.08, "highest_NQR_line_MHz": 1.77}, "O6": {"Vzz_1e21_V_per_m2": 9.01, "asymmetry": 0.96, "isotope": "17O", "quadrupole_coupling_size_MHz": 5.58, "highest_NQR_line_MHz": 1.48}}}, "ground_state": {"method": "r²SCAN+U", "program": "dft", "energy_above_hull_meV_per_atom": 4, "magnetic_order": "ferromagnetic", "kind_of_order_is_decided_in_this_method": false}, "notes_on_the_results": {"notes": ["Where the asymmetry is near 1, Vzz's sign and axis say little.", "The remaining notes are on the crystal's structure and ground state.", "The magnetic order is undecided, since the lowest states are too close to rank with confidence.", "The electrons with a U may settle in several states, and this is the lowest that a search found in this cell."]}, "run_times": {"this_property": ["r²SCAN+U single point with electric field gradients (50 atoms, 96 k-points, spin-polarised): 2.6 min on 16 vCPUs (Intel Xeon)."]}}